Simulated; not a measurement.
{"step": "Rh(MeCp)(chd)* → Rh(chd)* + (MeCp)*", "covered_by": "CO*, 12 in the cell, or 7.6 a nm²", "abbreviations": {"MeCp": "methylcyclopentadienyl, C6H7", "chd": "1,3-cyclohexadiene, C6H8"}, "face": "Rh(111)", "about": "Part of a network of reactions for the thermal atomic layer deposition of Rh on itself. The slab was cut from the crystal at rev-vdW-DF2's lattice (a = 3.811 Å), and is 6.6 Å thick, with its lowest 50% of atoms held. In rev-vdW-DF2's tests of this slab with Cl, CO and an adatom, a finer k-mesh than the energies' moved an energy of adsorption by up to 0.01 eV (0.6%), a wider cell (where the site was the same) by 0.04 eV (2.1%), and more held layers by 0.06 eV (3.0%), where the percentages are of those energies' mean size. The clean slab has no moment in rev-vdW-DF2, but r²SCAN+rVV10 has a magnetic state that is 3 meV an atom lower, which isn't used.", "method": "Plane-wave PAW DFT in our DFT code. rev-vdW-DF2 made the structures and vibrations, from starts that learned potentials proposed, and r²SCAN+rVV10, optB88-vdW and RPBE are single points on those structures. optB88-vdW is close kin to rev-vdW-DF2, so their agreement shows little. RPBE has no dispersion, so it binds large fragments too weakly, to the slab and to each other. A star marks what is adsorbed. Energies are electronic, with no zero-point energy unless they say so. PET-MAD ran with D3 dispersion. The slab is Rh100, with its lowest 50 atoms held, in a cell of 1.57 nm² by 27.5 Å, with a dipole correction. Its k-mesh is 2×2 shifted for structures and 3×3 for energies, which are extrapolated from a Gaussian smearing of 0.2 eV. Each energy had a search for lower electronic states. rev-vdW-DF2's also tested for a magnet, and the other methods have spin only where it found one. In a bond or a structure the slab's atoms are marked (s) and the layer's (l), and z is from the slab's highest atom under the layer alone. Atoms count as bonded within 1.22 times the sum of their covalent radii plus 0.1 Å, and hollows of different stacking aren't told apart. Wavenumbers are with the slab held still, so by the reduced mass the stretch of a bond to one of its atoms is too low, by up to about half where that atom is much the lighter. The layer is held still too, so the stretch of a heavy atom's bond to one of its light atoms can be several times too low. The layer's copies are spectators, and whatever the equation names is added to them. Every structure has that same count, which stay whole on the slab but are arranged anew, and its energy is taken against the layer alone, as its own search arranged it, which needn't be the lowest way. What is added can squeeze the spectators into the rest of a small cell, which can cost more than on a wide face at this coverage. Only a metal atom that is added, bare or in a complex, may bond to spectators, and not if one of its ligands is their like. Any other bond to one counts as another species, and so as another step. Whether such a layer would form, or last at a process's temperature, isn't tested here. Each reactant and product is at its lowest found, in a cell of its own with the whole layer. But Rh(MeCp)(chd)* was sought by landing the free molecule, so a lower form may lie behind a barrier. A path may pass through such a form, and the values still count from the given one.", "the_layer_alone_in_rev-vdW-DF2": {"copies_by_their_bonds": {"C to 3 Rh": 9, "C to 1 Rh": 3}}, "search": "The learned potential PET-MAD began 32 scans, tried tops in 128 further arrangements of the spectators, and refined the lowest. DFT tried 3 of its lowest paths, and a lower one may exist. Moves between sites, of the spectators too, are taken to be faster than the step.", "known_errors": ["Against 15 barriers of small molecules on Ru, Rh, Ir and NiAl, derived from measurements (three are those of functionals that match molecular beams, one of them RPBE), the mean absolute error was 0.41 eV (46% of the mean size) in rev-vdW-DF2, 0.50 (55%) in r²SCAN+rVV10, 0.35 (39%) in optB88-vdW and 0.16 (18%) in RPBE. On average rev-vdW-DF2 put the 7 from the gas 0.56 eV (77%) too low, the 5 splittings on the surface 0.29 eV (31%) too low and the 3 recombinations 0.28 eV (22%) too high. In rev-vdW-DF2, 29 differences between them of over 0.2 eV (0.87 on average) were 58% off, and 86% had the right sign. So rev-vdW-DF2 missed our pass mark (0.2 eV and 25%, with differences under 50% off and 85% right in sign). RPBE met it. Trends between faces are barely tested. No measured case had a halogen, a precursor or a large ligand, or was on Mo or a silicide.", "In all 26 whole reactions that were checked against tabulated enthalpies (of metal halides, carbonyls and RuO₄), all four methods put the way from the gaseous precursor to the film too far uphill, by a mean 1.6 to 1.9 eV a molecule (47% to 57% of the mean size). Their spread doesn't show this error, and how it's shared among the steps is unknown.", "That check is of clean faces. Among spectators only two values were checked, water's binding among O on Ru and CO's barrier to burning among O on Rh (with 0.44 of a layer, against the measured 0.5), and the mean absolute error was 0.18 eV (20% of the mean size) in rev-vdW-DF2, 0.33 (37%) in r²SCAN+rVV10, 0.18 (21%) in optB88-vdW and 0.27 (30%) in RPBE. These are too few for a pass.", "A lower arrangement may exist. A fragment that is no step's reactant has seldom had such a start.", "Of 161 random states and tops on covered faces, a search twice as long from another seed found one lower by over 0.1 eV for 29 (18%), by 1.12 eV at most, and only a higher one for 25. It found one for 1 of the 2 that had none.", "In 14 random cases with no spin in the narrower cells, VASP's r²SCAN+rVV10 gave the saddles' heights over their two ends within 0.008 eV of this program's on average (1.0% of their mean size), and 0.04 eV at worst."], "outcome": "The top is a saddle that was converged on DFT's forces, with a negative curvature along its mode. DFT relaxations from its two sides gave the structures before and after it. Those could stop at 0.05 eV/Å, so either may be a shelf and no true minimum. The saddle's mode hardly changes the reacting Rh–C distance, so it's mainly another motion, such as a turn, a slide or an approach to the slab.", "top_above_the_reactants_eV": {"covered": {"rev-vdW-DF2": 0.37, "r²SCAN+rVV10": 0.32, "optB88-vdW": 0.37, "RPBE": 0.51, "range": "0.19 eV, 48% of their mean size (0.05 eV without RPBE)"}}, "top_above_the_free_molecule_eV": {"covered": {"rev-vdW-DF2": -1.72, "r²SCAN+rVV10": -2.31, "optB88-vdW": -1.77, "RPBE": 1.35, "range": "3.66 eV, 205% of their mean size (0.59 eV without RPBE)", "signs": "differ, but only by RPBE's"}}, "rates": {"about": "By transition-state theory, at kT/h over the highest in free energy of the top and the two sides, with no tunnelling, diffusion or count of equivalent paths. Where two fragments meet, a constant is per site, and is to be multiplied by both coverages. The adsorbate's atoms vibrate harmonically on a rigid slab, with imaginary modes and those under 50 cm⁻¹ raised to that, which understates the entropy of what is loosely bound. They leave out the layer's own vibrations and the entropy of its arrangements. The products apart have no energy here, so no rise to them is counted.", "°C": [200, 300, 400], "forward": {"rev-vdW-DF2_zero_point_change_to_the_top_eV": -0.01, "rev-vdW-DF2_prefactor_over_the_top_at_300_°C_per_s": "1.5e+12", "log10_rate_constant_per_s": {"rev-vdW-DF2": [8.3, 9.0, 9.5], "r²SCAN+rVV10": [8.9, 9.5, 9.9], "optB88-vdW": [8.3, 9.0, 9.5], "RPBE": [6.9, 7.8, 8.5], "range": [2.0, 1.7, 1.4], "range_without_RPBE": [0.6, 0.5, 0.4]}}, "from_the_gas": {"about": "Of an ideal gas that is trapped at every collision, and then either leaves or takes this step, on 15 sites a nm². It assumes a free way to where the path begins, which may be a ready hole in the layer, so the real chance may be orders of magnitude lower.", "collisions_per_site_and_s_at_10_Pa": [5000.0, 4500.0, 4200.0], "log10_chance_per_collision_if_the_way_in_is_free": {"rev-vdW-DF2": [0.0, 0.0, 0.0], "r²SCAN+rVV10": [0.0, 0.0, 0.0], "optB88-vdW": [0.0, 0.0, 0.0], "RPBE": [-20.6, -18.0, -16.2], "range": [20.6, 18.0, 16.2], "range_without_RPBE": [0.0, 0.0, 0.0]}}}, "in_rev-vdW-DF2": {"apart": {"Rh(MeCp)(chd)*": "C to 1 Rh (×4)"}, "along_the_path": {"before": {"eV_against_the_top_on_the_structures_mesh": -0.38, "parting_Rh1–C11_Å": 2.21, "bonded": "C to 1 Rh (×4)"}, "top": {"eV_against_the_top_on_the_structures_mesh": 0.0, "parting_Rh1–C11_Å": 2.29, "bonded": "C to 1 Rh (×5)"}, "after": {"eV_against_the_top_on_the_structures_mesh": -1.05, "parting_Rh1–C11_Å": 4.67, "bonded": "C to 1 Rh (×5); Rh to a spectator's O (×2)"}}, "at_the_top": {"bonds_to_the_slab_Å": {"C6–Rh(s)": [2.31], "C7–Rh(s)": [2.18], "C9–Rh(s)": [2.23], "C11–Rh(s)": [2.21], "C13–Rh(s)": [2.13]}, "own_bonds_Å": {"C2–C6": 1.5, "C6–C7": 1.43, "C7–C9": 1.47, "Rh1–C11": 2.29, "C9–C11": 1.44, "Rh1–C13": 2.36, "C6–C13": 1.48, "C11–C13": 1.49, "Rh1–C15": 2.08, "Rh1–C17": 2.09, "C15–C17": 1.44, "Rh1–C19": 2.14, "C17–C19": 1.43, "C19–C21": 1.51, "C21–C24": 1.54, "Rh1–C27": 2.13, "C15–C27": 1.43, "C24–C27": 1.51}, "bader_charge_e": 0.7, "bader_charges_e": {"Rh1": 0.46, "C2": 0.02, "C6": -0.06, "C7": -0.08, "C9": -0.09, "C11": -0.21, "C13": -0.2, "C15": -0.07, "C17": -0.07, "C19": -0.04, "C21": 0.05, "C24": 0.06, "C27": -0.04}, "work_function_eV": {"the_layer_alone": 6.87, "with_it": 4.9}, "wavenumbers_cm-1": "23i 34 53 64 74 87 115 141 144 159 174 221 232 299 316 344 363 377 428 447 510 553 561 582 595 614 696 721 760 764 811 825 850 852 869 871 895 904 909 935 943 970 977 984 989 1002 1018 1053 1105 1127 1131 1170 1191 1214 1258 1261 1288 1303 1306 1331 1353 1387 1394 1400 1403 1406 1421 1436 1449 2863 2867 2913 2923 2924 2930 3001 3010 3052 3053 3064 3079 3091 3100 3124", "to_the_nearest_spectators_Å": ["H8–O(l) 2.35", "H5–O(l) 2.46", "H8–O(l) 2.56"], "structure_Å": "Rh1 0.00 0.00 4.06; C2 -1.95 -2.89 2.76; H3 -1.47 -2.86 3.76; H4 -1.42 -3.69 2.21; H5 -3.00 -3.19 2.89; C6 -1.82 -1.54 2.12; C7 -2.83 -0.53 2.14; H8 -3.81 -0.67 2.59; C9 -2.18 0.79 2.08; H10 -2.64 1.70 2.48; C11 -0.75 0.58 1.98; H12 0.02 1.34 2.20; C13 -0.50 -0.89 1.94; H14 0.42 -1.36 2.35; C15 0.06 -0.83 5.97; H16 -0.71 -1.55 6.27; C17 -0.18 0.58 6.06; H18 -1.14 0.97 6.41; C19 0.81 1.40 5.45; H20 0.55 2.45 5.26; C21 2.28 1.08 5.56; H22 2.82 1.60 4.75; H23 2.66 1.52 6.50; C24 2.54 -0.43 5.48; H25 3.22 -0.67 4.66; H26 3.03 -0.81 6.40; C27 1.26 -1.20 5.29; H28 1.36 -2.24 4.97; Rh(s) -2.82 -1.22 0.07; Rh(s) -1.52 1.12 -0.02; Rh(s) -0.17 -1.22 -0.13; O(l) -5.43 1.02 2.62; O(l) -4.34 -5.21 2.51; O(l) -5.60 -2.50 2.55"}}, "notes": ["The clean face's top is no saddle.", "In RPBE the reactant lies above the free molecule at this structure, so barriers and rates from that state mean little there."], "doubts": ["The barrier to getting through the layer from the gas has no estimate here, and may be what limits this step."], "run_times": ["a search for a fragment's layers with the learned potential PET-MAD (162 atoms): 3,281 s on 16 vCPUs (AMD EPYC).", "anneals by molecular dynamics, and relaxations with a learned potential, and not DFT (124 atoms): 139 s on one shared H100.", "relaxations with a learned potential, and not DFT (124 atoms): 2 s on one shared H100.", "rev-vdW-DF2 relaxation of a slab in our DFT code, 4 runs (124 atoms): 182 to 451 s each on 16 vCPUs (AMD EPYC, Intel Xeon).", "rev-vdW-DF2 single point on a slab in our DFT code, with a search for lower electronic states, 4 runs (124 to 152 atoms): 228 to 4,126 s each on 16 vCPUs (Intel Xeon).", "a search for a fragment's poses with the learned potential PET-MAD (128 atoms): 1,132 s on 16 vCPUs (AMD EPYC).", "a search for a step's saddles with the learned potential PET-MAD, 2 runs (128 to 152 atoms): 2,996 to 4,894 s each on 16 vCPUs (AMD EPYC, Intel Xeon).", "a search for a fragment's poses among spectators with the learned potential PET-MAD (152 atoms): 458 s on 16 vCPUs (Intel Xeon).", "rev-vdW-DF2 search for a saddle and its ends in our DFT code, with the learned potential PET-MAD choosing the steps (152 atoms): 12,448 s on 16 vCPUs (Intel Xeon).", "r²SCAN+rVV10 single point on a slab in our DFT code, with a search for lower electronic states, 2 runs (124 to 152 atoms): 544 to 824 s each on 16 vCPUs (AMD EPYC, Intel Xeon).", "optB88-vdW single point on a slab in our DFT code, with a search for lower electronic states, 2 runs (124 to 152 atoms): 193 to 341 s each on 16 vCPUs (AMD EPYC, Intel Xeon).", "RPBE single point on a slab in our DFT code, with a search for lower electronic states, 2 runs (124 to 152 atoms): 138 to 189 s each on 16 vCPUs (Intel Xeon).", "rev-vdW-DF2 force constants of an adsorbate by finite differences in our DFT code, 5 runs (152 atoms): 1,497 to 2,200 s each on 16 vCPUs (AMD EPYC, Intel Xeon)."]}